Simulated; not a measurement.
{"formula": "ScMn4P2", "space_group": "P4_2/mnm", "property": "optical response and colour of a metal", "method": {"name": "r²SCAN", "program": "dft", "known_error": "In our tests on 21 metals, its reflectance near 633 nm missed the measured one by 4 percentage points in the median, but by 19 to 28 in copper, TiN and AuAl₂, and in an earlier test by 38 in VN."}, "notes": ["The spectrum is that of independent particles, without local fields or spin–orbit coupling. The free electrons' damping isn't calculated, but taken as 0.1 eV. The transitions between bands are smeared by 0.1 eV, and their lifetimes, which would smooth peaks and dips, are left out.", "A reflectance is a flat surface's at normal incidence, and the colour is that of its mirror reflection in daylight. They and ε are means over polarisations. The film is free-standing and has that mean ε, and the sunlight is AM1.5G. The sphere is far smaller than the wavelength, and a value for a range is a mean over photon energy.", "These are the figures of the magnetic order that is given, and can change much with that order. The plasma energy and colour can be far off if the moments are false.", "The lowest plasmon is taken as the first energy at which ε₁ rises through zero with an ε₂ under 2, or under 5 if that zero is sharp. The strongest peak of energy loss can lie far higher. Over 8 eV ε₁ often grazes zero, so the plasmon can be many eV wide, and another zero could have counted. Its energy hasn't been tested against measurement.", "The remaining notes are on the crystal's structure and ground state.", "r²SCAN can give a metal moments that are too large, or that the real one lacks, and can choose the wrong order."], "structure": {"cell": {"a": 7.141, "c": 3.716}, "sites": [["Sc", "2a", 0, 0, 0], ["Mn", "8i", 0.1577, 0.5899, 0], ["P", "4f", 0.2938, 0.2938, 0]], "relaxed_in": "r²SCAN", "starting_structure": "a calculated one, made by putting other elements into a structure from the Materials Project or the Crystallography Open Database and relaxing it with the learned potential PET-OMat"}, "values": {"unscreened_plasma_energy_of_free_electrons_eV": 2.02, "least_unscreened_plasma_energy_over_polarisations_eV": 1.84, "polarisation_of_plasmon_and_onset": "across c", "lowest_plasmon_eV": 19.51, "interband_onset_eV": null, "reflectance_percent": {"450 nm": 48, "550 nm": 51, "633 nm": 51, "650 nm": 51}, "permittivity_at_633_nm": {"ε1": 4.5, "ε2": 21}, "interband_ε2": {"0.5 eV": 46, "0.75 eV": 33, "1 eV": 30, "1.25 eV": 30, "1.5 eV": 25, "2 eV": 21, "3 eV": 14, "5 eV": 8.5}, "colour_CIELAB": {"L*": 77, "a*": 0, "b*": 3, "C*": 3}, "sunlight_absorbed_by_an_opaque_piece_percent": 47, "daylight_through_a_10_nm_film_percent": 23, "width_of_hyperbolic_range_eV": 0.0, "absorption_of_a_small_sphere_in_water_um2_per_um3": {"400 to 700 nm": 14, "700 to 1350 nm": 4.7}, "mean_interband_ε2_from_800_to_2500_nm": 32}, "ground_state": {"method": "r²SCAN", "program": "dft", "energy_above_hull_meV_per_atom": 40, "magnetic_order": "antiferromagnetic"}, "notes_on_the_results": {"notes": ["The free electrons' plasma energy is 2.02 eV (2.1 across c and 1.8 along c). The plasmon is given for light polarised across c, where the crystal conducts best. That polarisation's ε₁ first rises through zero at 0.53 eV, but with an ε₂ of 47 that is too damped to count as a plasmon. The lowest zero that is sharp, or has little loss, is the plasmon at 19.51 eV.", "For light polarised across c, the ε₂ of the transitions between bands is already over 1 at 0.3 eV, the lowest energy that is looked at, so no onset is given. A clear window, in which it stays under 1 just above the plasmon, is looked for only where the plasmon lies under 5 eV.", "At 633 nm, depending on the polarisation, it reflects 53% across c and 47% along c, a contrast of 6 points.", "The absorption of a small sphere of it in water has no strong, clear peak between 0.5 and 5 eV, but rises to 54 μm² per μm³ by 5 eV. The sphere's plasmon needs ε₁ near −3.5 and a small ε₂.", "From 3.62 eV to 4.89 eV, ε₁ is negative for one polarisation and positive for another, and that is the widest of several such stretches. But to count as hyperbolic it has to be larger in size than ε₂ in both, and no such range is 0.05 eV wide. Within that stretch it comes nearest at 4.34 eV, where ε is −1.1 + 9.2i across c and 1.2 + 10i along c."]}, "run_times": {"this_property": ["r²SCAN single point with independent-particle optics (14 atoms, 448 k-points, 112-point k-mesh for the optics, 192 bands, k·p interpolation between the k-points, spin-polarised): 65 s on 16 vCPUs (AMD EPYC)."]}}